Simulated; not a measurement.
{"formula": "BaTe5", "space_group": "Cmmm", "property": "band gap", "method": {"name": "HSE06, without phonons or spin–orbit coupling, but for the values that name the coupling", "program": "dft", "known_error": "In our tests HSE06 closed several narrow gaps, of up to 0.3 eV, and an optical one of 0.75 eV. A zero can also be false where the real crystal has a lower symmetry."}, "notes": ["The calculation keeps the crystal's symmetry, so it could miss a gap that needs orbitals or charges to order, or atoms to pair."], "structure": {"cell": {"a": 5.861, "b": 14.086, "c": 4.849}, "sites": [["Ba", "2a", 0, 0, 0], ["Te", "2c", 0.5, 0, 0.5], ["Te", "4i", 0, 0.3553, 0], ["Te", "4j", 0, 0.2228, 0.5]], "relaxed_in": "r²SCAN+rVV10", "starting_structure": "a calculated one from the Alexandria database"}, "values": {"band_gap_eV": 0.0, "band_gap_with_spin_orbit_eV": 0.0}, "ground_state": {"method": "r²SCAN+rVV10", "program": "dft", "energy_above_hull_meV_per_atom": 112, "band_gap_eV": 0.0, "band_gap_with_spin_orbit_eV": 0.0, "magnetic_order": "none"}, "notes_on_the_results": {"notes": ["When HSE06 is made self-consistent with spin–orbit coupling, there is still no gap."]}, "run_times": {"this_property": ["HSE06 single point with band energies (6 atoms, 90 k-points, bands at 13 k-points): 26 s on 16 vCPUs (AMD EPYC).", "r²SCAN+SOC single point with band energies (6 atoms, 144 k-points, with a search for the band edges over many further k-points): 14 s on 16 vCPUs (AMD EPYC).", "HSE06+SOC single point with band energies (6 atoms, 90 k-points, bands at 4 k-points): 2.4 min on 16 vCPUs (AMD EPYC).", "r²SCAN single point, 2 runs (6 atoms): 6 s (48 k-points) and 19 s (480 k-points) on 4 vCPUs (AMD EPYC).", "r²SCAN single point with band energies (6 atoms, 216 k-points, bands at 200 k-points): 11 s on 16 vCPUs (AMD EPYC).", "Together these used 53 vCPU-minutes."]}}